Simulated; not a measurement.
{"formula": "Y2RuCuC", "space_group": "P4/mmm", "property": "optical response and colour of a metal", "method": {"name": "r²SCAN", "program": "dft", "known_error": "In our tests on 21 metals, its reflectance near 633 nm missed the measured one by 4 percentage points in the median, but by 19 to 28 in copper, TiN and AuAl₂, and in an earlier test by 38 in VN."}, "notes": ["The spectrum is that of independent particles, without local fields or spin–orbit coupling. The free electrons' damping isn't calculated, but taken as 0.1 eV. The transitions between bands are smeared by 0.1 eV, and their lifetimes, which would smooth peaks and dips, are left out.", "A reflectance is a flat surface's at normal incidence, and the colour is that of its mirror reflection in daylight. They and ε are means over polarisations. The film is free-standing and has that mean ε, and the sunlight is AM1.5G. The sphere is far smaller than the wavelength, and a value for a range is a mean over photon energy.", "r²SCAN puts the filled d bands of Cu too high, so any transitions from them begin too low, in a true metal by some tenths of an eV.", "The lowest plasmon is taken as the first energy at which ε₁ rises through zero with an ε₂ under 2, or under 5 if that zero is sharp. The strongest peak of energy loss can lie far higher."], "values": {"unscreened_plasma_energy_of_free_electrons_eV": 4.36, "least_unscreened_plasma_energy_over_polarisations_eV": 3.62, "polarisation_of_plasmon_and_onset": "along c", "lowest_plasmon_eV": 7.91, "interband_onset_eV": null, "reflectance_percent": {"450 nm": 45, "550 nm": 46, "633 nm": 47, "650 nm": 47}, "permittivity_at_633_nm": {"ε1": 0.4, "ε2": 14}, "interband_ε2": {"0.5 eV": 34, "0.75 eV": 25, "1 eV": 19, "1.25 eV": 19, "1.5 eV": 17, "2 eV": 13, "3 eV": 9.2, "5 eV": 7.6}, "colour_CIELAB": {"L*": 74, "a*": -1, "b*": 1, "C*": 2}, "sunlight_absorbed_by_an_opaque_piece_percent": 47, "daylight_through_a_10_nm_film_percent": 31, "width_of_hyperbolic_range_eV": 0.0, "absorption_of_a_small_sphere_in_water_um2_per_um3": {"400 to 700 nm": 19, "700 to 1350 nm": 7.9}, "mean_interband_ε2_from_800_to_2500_nm": 22}, "structure": {"cell": {"a": 4.929, "c": 3.844}, "sites": [["Y", "2e", 0, 0.5, 0.5], ["Ru", "1a", 0, 0, 0], ["Cu", "1c", 0.5, 0.5, 0], ["C", "1b", 0, 0, 0.5]], "relaxed_in": "r²SCAN", "starting_structure": "a calculated one from the Alexandria database"}, "ground_state": {"method": "r²SCAN", "program": "dft", "energy_above_hull_meV_per_atom": 17, "magnetic_order": "none"}, "notes_on_the_results": {"notes": ["The free electrons' plasma energy is 4.36 eV (3.6 across c and 5.6 along c). The plasmon is given for light polarised along c, where the crystal conducts best. That polarisation's ε₁ first rises through zero at 1.95 eV, but with an ε₂ of 15 that is too damped to count as a plasmon. The lowest zero that is sharp, or has little loss, is the plasmon at 7.91 eV. By axis, the lowest plasmons are: none under 8 eV (a zero at 1.35 eV is too damped) across c and 7.91 eV (a zero at 1.95 eV is too damped) along c.", "For light polarised along c, the ε₂ of the transitions between bands is already over 1 at 0.3 eV, the lowest energy that is looked at, so no onset is given. A clear window, in which it stays under 1 just above the plasmon, is looked for only where the plasmon lies under 5 eV.", "At 633 nm, depending on the polarisation, it reflects 46% across c and 49% along c, a contrast of 4 points by the unrounded values.", "The absorption of a small sphere of it in water has no strong, clear peak between 0.5 and 5 eV, but rises to 56 μm² per μm³ by 5 eV. The sphere's plasmon needs ε₁ near −3.5 and a small ε₂.", "From 2.65 eV to 5.12 eV, ε₁ is negative for one polarisation and positive for another, and that is the widest of several such stretches. But to count as hyperbolic it has to be larger in size than ε₂ in both, and no such range is 0.05 eV wide. Within that stretch it comes nearest at 2.92 eV, where ε is 2.3 + 8.3i across c and −10 + 12i along c."]}, "run_times": {"this_property": ["r²SCAN single point with independent-particle optics (5 atoms, 686 k-points, 75 bands, k·p interpolation between the k-points): 32 s on 4 vCPUs (AMD EPYC)."]}}